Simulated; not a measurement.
{"formula": "Bi5Nb3O15", "space_group": "Pnc2", "property": "Bader charges", "method": {"name": "r²SCAN+rVV10, with Bader's analysis of the density", "program": "our DFT code", "known_error": "In our tests on over 100 crystals, our DFT code's and VASP's mean charges of an element differed by 0.01 e in the median, and by about 0.3 e at most, in perchlorates, where our DFT code's match a calculation with all the electrons."}, "notes": ["Sites are numbered by element in the order of the structure's list, and are given only where an element's atoms differ by 0.05 e or more.", "A Bader charge is not an oxidation state: in a salt it's usually smaller, and in an alloy it also counts how the atoms share the space.", "Our own script averages the atoms' charges, and gives any maximum of the density on a bond between two like atoms of a non-metal or metalloid to those atoms.", "The values leave out spin–orbit coupling.", "The remaining notes are on the crystal's structure and ground state.", "A crystal with this formula and space group has been made, but this one began from another, predicted structure, and needn't have the same arrangement of atoms.", "The gap in r²SCAN+rVV10 is typically 20 to 30% too narrow, by our tests."], "structure": {"cell": {"a": 21.429, "b": 5.459, "c": 5.53}, "sites": [["Bi", "2a", 0, 0, 0], ["Bi", "4c", 0.257, 0.0097, 0.0581], ["Bi", "4c", 0.3765, 0.5207, 1.0155], ["Nb", "2b", 0.5, 0, 0.0751], ["Nb", "4c", 0.1093, 0.0004, 0.5808], ["O", "2a", 0, 0, 0.6177], ["O", "4c", 0.0885, 0.2447, 0.8528], ["O", "4c", 0.0904, 0.7288, 0.3682], ["O", "4c", 0.1919, 0.0082, 0.5864], ["O", "4c", 0.3063, 0.7495, 0.3251], ["O", "4c", 0.3084, 0.2444, 0.3134], ["O", "4c", 0.4117, 0.5922, 0.6356], ["O", "4c", 0.4804, 0.2459, 0.3635]], "relaxed_in": "r²SCAN+rVV10", "starting_structure": "a calculated one from the Alexandria database"}, "values": {"mean_charges_e": {"Bi": 1.97, "Nb": 2.84, "O": -1.22}, "charges_of_unlike_sites_e": {"Bi1": 1.99, "Bi2": 1.93, "Bi3": 2.01, "O1": -1.3, "O2": -1.25, "O3": -1.25, "O4": -1.1, "O5": -1.22, "O6": -1.23, "O7": -1.25, "O8": -1.23}, "mean_basin_volumes_Å3": {"Bi": 18.9, "Nb": 9.3, "O": 13.4}}, "ground_state": {"method": "r²SCAN+rVV10", "program": "our DFT code", "energy_above_hull_meV_per_atom": 14, "magnetic_order": "none"}, "run_times": {"this_property": ["Our DFT code, r²SCAN+rVV10 single point with Bader charges (46 atoms, 64 k-points): 44 s on 16 vCPUs (AMD EPYC)."]}}